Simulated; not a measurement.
{"formula": "Rb2NaAsCl6", "space_group": "I4/m", "property": "refractive index and optical absorption", "method": {"name": "r²SCAN+rVV10 by independent particles, moved to HSE06's gap, without excitons, local fields, phonons or spin–orbit coupling", "program": "dft", "known_error": "In our tests on 54 crystals with direct gaps over 1.2 eV, it missed the refractive index measured below the gap by 3% on average, while Abbe numbers were about a quarter too high, and absorption near the edge was often only half the measured."}, "notes": ["The onsets rest on HSE06's gap, which is too narrow in such halides, and leave out excitons, which lower a real edge and so take back part of that error. In our tests on five, that gap lay from 1.5 eV under the measured edge of absorption to 0.3 above it.", "Coordinates of k are in the reciprocal axes of the conventional cell.", "The remaining notes are on the crystal's structure and ground state.", "The gap of a halide in r²SCAN+rVV10 is typically 25 to 35% too narrow, by our tests."], "structure": {"cell": {"a": 7.196, "c": 10.49}, "sites": [["Rb", "4d", 0, 0.5, 0.25], ["Na", "2a", 0, 0, 0], ["As", "2b", 0, 0, 0.5], ["Cl", "4e", 0, 0, 0.2616], ["Cl", "8h", 0.2142, 0.3059, 0]], "relaxed_in": "r²SCAN+rVV10", "starting_structure": "a calculated one from the Open Quantum Materials Database"}, "values": {"refractive_index_at_long_wavelengths": 1.87, "electronic_permittivity": 3.51, "refractive_index_at_589_nm": 1.94, "refractive_index_at_589_nm_by_polarisation": {"across c": 1.93, "along c": 1.94}, "birefringence_at_long_wavelengths": 0.006, "birefringence_at_589_nm": 0.008, "abbe_number": 19, "onset_of_direct_absorption_at_1_per_μm_eV": 4.25, "onset_above_band_gap_eV": 0.19, "onset_of_direct_absorption_at_10_per_μm_eV": 4.31, "direct_absorption_at_589_nm_per_μm": 0, "efficiency_of_an_ideal_solar_cell_0.5_μm_thick_by_direct_absorption_percent": 0.0}, "ground_state": {"method": "r²SCAN+rVV10", "program": "dft", "energy_above_hull_meV_per_atom": 21, "magnetic_order": "none"}, "notes_on_the_results": {"notes": ["Every transition is moved up by 0.62 eV, which makes the least direct gap 4.25 eV, as in HSE06. The band gap in HSE06 is 4.06 eV, and without phonons nothing is absorbed between the two.", "The transition across r²SCAN+rVV10's least direct gap, at the zone-boundary point k = (0.5, 0, 0.5), is allowed: its Kane energy 2|p|²/m is 1.72 eV, as a mean over polarisations (1.5 across c and 2.2 along c).", "Up to 11 eV, the mean ε₂, smoothed by 0.1 eV, has peaks of 6.0 at 5.0 eV, 5.7 at 6.6 eV and 4.5 at 9.9 eV."]}, "run_times": {"this_property": ["HSE06 single point with band energies (10 atoms, 3×3×3 k-mesh, bands at 4 k-points): 16 s on 16 vCPUs (AMD EPYC).", "r²SCAN+rVV10 single point with independent-particle optics (10 atoms, 4×4×4 k-mesh, 91 bands, k·p interpolation between the k-points): 36 s on 4 vCPUs (Intel Xeon).", "r²SCAN+rVV10 single point with independent-particle optics (10 atoms, 4×4×4 k-mesh, 1 k-point for the optics, 25 empty bands): 27 s on 4 vCPUs (Intel Xeon).", "Together these used 8.5 vCPU-minutes."]}}